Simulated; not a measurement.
{"formula": "K2MoO2S2", "space_group": "C2/c", "property": "lattice thermal conductivity", "of": {"temperature_K": 600}, "method": {"name": "the phonons' Boltzmann equation with three-phonon, four-phonon and isotope scattering, and wave-like tunnelling between branches, on forces from r²SCAN+rVV10", "program": "The DFT code, phono3py 4.13 and FourPhonon 1.3, with our own scripts for the force constants", "known_error": "In our tests near 300 K, some in PBEsol, crystals that were too anharmonic for this method or had imaginary modes came out at 0.3 to 4 times the measured value."}, "notes": ["The crystal is taken as perfectly ordered, and any mixing of its elements on one kind of site, as in a solid solution, would usually lower the conductivity, and greatly if their masses differ widely.", "Wavevectors q are in the reciprocal axes of the conventional cell.", "The remaining notes are on the crystal's structure and ground state.", "The gap in r²SCAN+rVV10 is typically 20 to 30% too narrow, by our tests."], "caution": "Some of these results are doubtful; see the notes after them.", "values": {"conductivity_W_per_m_K": null}, "structure": {"cell": {"a": 10.937, "b": 7.058, "c": 9.467, "beta": 120.68}, "sites": [["K", "8f", 0.2066, 0.0541, 0.3345], ["Mo", "4e", 0, 0.5731, 0.25], ["O", "8f", 0.1537, 0.4344, 0.3295], ["S", "8f", 0.0168, 0.24, 0.9475]], "relaxed_in": "r²SCAN+rVV10", "starting_structure": "a calculated one from the Materials Project"}, "ground_state": {"method": "r²SCAN+rVV10", "program": "dft", "energy_above_hull_meV_per_atom": 0, "magnetic_order": "none"}, "notes_on_the_results": {"notes": ["The conductivity isn't settled, since at 600 K the calculated widths of its phonons are on average 10.9% of their frequencies, and we trust this perturbation theory only up to 8%. Without four-phonon scattering, whose calculated rates are unsure once they are so high, the mean width would be 5.7%. The fitted force constants give no imaginary phonon.", "The solution itself came to 0.61 W/(m K), as a mean over directions. That and the figures below may be far off, and count as no values. In our tests, crystals that were too anharmonic mostly came out at 0.4 to 0.9 times their measured conductivities, but CuI at 4 times. The force constants were fitted to the forces in 100 randomly displaced supercells, with Born charges found by perturbation theory with r²SCAN.", "By direction, the solution came to 0.63 W/(m K) along a, 0.60 along b and 0.60 along c.", "The heat capacity is 1.75 MJ/(m³ K). In displacements as large as classical thermal motion's, the cubic forces are 23% of the harmonic ones. The strongest bonds set that figure, which says little of a loosely held atom. Over all the modes, most of which carry little heat, the phonons' widths are on average 10.9% of their frequencies, and would be 5.7% without four-phonon scattering. Four-phonon collisions make 26% of the scattering of those that carry the heat.", "Half of the heat is carried by phonons below 40 cm⁻¹, and nine tenths below 115, in a spectrum that reaches 907 and whose widest gap runs from 507 to 849. Half is carried by free paths of over 3.7 nm, in modes that hold 1.5% of the heat capacity. Half is carried by phonons that are faster than 1.9 km/s, and half by those that live longer than 1.8 ps. These medians follow whichever modes still carry the heat, so more scattering can raise them.", "By frequency, in steps of 50 cm⁻¹ from zero, the shares of the heat are 64, 24, 4, 1, 0, 0, 0, 0, 0 and 4%, with 2% above 500. By branch, counted from the lowest at each wavevector, the first 6 carry 19, 26, 25, 10, 4 and 2%, and the other 36 together 15%.", "These are the 8 modes with the largest shares of the heat on this mesh of 630 wavevectors, each with its number of equivalent wavevectors, its frequency, speed and lifetime, and their joint share: branch 3 at q = (1/5, 0, 0), ×2, 24 cm⁻¹, 3.4 km/s, 12 ps, 3.0%; branch 3 at q = (0, 1/9, 0), ×2, 22 cm⁻¹, 4.1 km/s, 7.0 ps, 2.0%; branch 3 at q = (1/5, 1/9, 0), ×4, 32 cm⁻¹, 3.6 km/s, 4.3 ps, 1.9%; branch 3 at q = (0, 1/9, 1/7), ×4, 31 cm⁻¹, 3.7 km/s, 3.8 ps, 1.7%; branch 2 at q = (1/5, 0, −1/7), ×2, 13 cm⁻¹, 2.8 km/s, 10 ps, 1.7%; branch 2 at q = (1/5, 1/9, 0), ×4, 18 cm⁻¹, 2.0 km/s, 12 ps, 1.6%; branch 3 at q = (1/5, 1/9, −1/7), ×4, 27 cm⁻¹, 3.4 km/s, 3.5 ps, 1.4%; branch 2 at q = (0, 0, 1/7), ×2, 13 cm⁻¹, 2.2 km/s, 15 ps, 1.3%. The modes nearest Γ also stand for the longer waves that the mesh misses, so their shares, and those of the lowest frequencies, depend on the mesh. The four-phonon rates are sampled at random, so the lifetime and share of a mode that is scattered mostly that way can be far off.", "It would be 43% higher without four-phonon scattering, 1% higher with one isotope of each element, and the same by relaxation times, which treat every collision as resisting the flow. Tunnelling between modes gives 36% of it, or 0.22 W/(m K), which is left out of the shares of the heat above. Our own correction for the longest sound waves, which phono3py's mesh samples poorly, gives 7% of the conductivity. In grains of 100 nm, whose walls scatter every phonon, it is 0.58 W/(m K), or 95% as much. That includes 0.22 W/(m K) of tunnelling, which was calculated again with the walls' scattering added to the modes' widths. Of the heat in those grains, tunnelling aside, half is carried below 43 cm⁻¹ and nine tenths below 125, and the lowest three branches carry 67%. With tunnelling, the conductivity within such a grain is 0.59 W/(m K) along a, 0.57 along b and 0.58 along c. Tunnelling isn't calculated again for the mean values without four-phonon scattering and with one isotope of each element, but is held at 0.22 W/(m K).", "By the fitted force constants, the lowest optical mode at Γ is 42 cm⁻¹, moving the atoms mostly along a, with 35% of its kinetic energy on Mo, 32% on K and 25% on S; and the lowest mode of the waves that double the cell, at q = (0, 0, 1/2), is 26 cm⁻¹, moving the atoms mostly along a, with 35% of its kinetic energy on Mo, 30% on K, 24% on S and 11% on O. Under 40 cm⁻¹ the fit can be off by tens of cm⁻¹, and can hide a weak instability. A mode can be low because its atoms are heavy, so these shares needn't show which atom is held most loosely.", "At 600 K its phonons are strongly damped. Heat then also shifts their frequencies, which is left out, and can change the value by a third or more.", "A separate calculation of its harmonic spectrum, by frozen waves, found no imaginary mode at its own wavevectors."]}, "run_times": {"this_property": ["Drawing of randomly displaced supercells: 2 s on 4 vCPUs (AMD EPYC).", "r²SCAN+rVV10 single point, 68 runs: from 6 s (70 atoms, 2 k-points) to 15 s (70 atoms, 4 k-points) on 16 vCPUs (AMD EPYC), summing to 11 min.", "r²SCAN+rVV10 single point, 36 runs: from 13 s (42 atoms, 2 k-points) to 20 s (56 atoms, 2 k-points) on 4 vCPUs (AMD EPYC), summing to 11 min.", "r²SCAN DFPT permittivity and Born charges with their ground state (14 atoms, 48 k-points, further k-points of its own for the field's response): 15 s on 16 vCPUs (AMD EPYC).", "phono3py and FourPhonon, phonon Boltzmann transport with three-phonon scattering and randomly sampled four-phonon processes, after a fit of force constants to given forces (14 atoms, 630 three-phonon q-points): 6.8 min on 16 vCPUs (AMD EPYC).", "Together these used 5.6 vCPU-hours."]}}